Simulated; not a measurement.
{"formula": "K3CePr2Se6", "space_group": "C2/m", "property": "electric field gradients and quadrupole couplings", "method": {"name": "r²SCAN+rVV10", "program": "our DFT code", "known_error": "In our tests on 74 crystals, none a known magnet or with a U, 83 quadrupole couplings lay typically 10% from the measured ones, but small ones can be far off, and in four salts with nearly degenerate d orbitals Fe's Mössbauer splittings were mostly 1.6 to 3 times too large."}, "notes": ["The gradients are for atoms at rest. Vzz is the tensor's principal value of largest size. A coupling is the size of eQVzz/h, for the isotope's tabulated quadrupole moment Q (Stone, IAEA, INDC(NDS)-0833, 2021). A site's number counts its element's sites in the structure's order.", "Spin–orbit coupling is left out, which can move the gradients at and beside Ce. In our tests it moved some heavy elements' by next to nothing, and Bi's in Bi₂Se₃ by over half.", "The gradients are those of the magnetic state, whose order, uneven filling of the orbitals or slight distortion can give a site a gradient or an asymmetry that the structure's symmetry forbids. Where it makes a site's atoms differ, the largest is given. An NQR line leaves out the hyperfine field of that order, which would split it.", "Any hyperfine field from the 4f moments of Pr is left out.", "The remaining notes are on the crystal's structure and ground state.", "Pr is calculated as trivalent, with its 4f electrons held in the core, so their moment and levels are left out. Its PAW file is pslibrary's, regenerated with an added f projector that was set by agreement with VASP.", "r²SCAN leaves the 4f electron of trivalent Ce at the Fermi level, which can make an insulator a metal. A partly filled 4f shell has several states in r²SCAN, and a calculation can end in one that is up to 0.1 eV per atom above the lowest.", "r²SCAN+rVV10 can choose the wrong magnetic order, or give one to a crystal that really has none."], "caution": "The crystal's structure or ground state is in some doubt; see the notes after the results.", "structure": {"cell": {"a": 7.54, "b": 13.061, "c": 7.968, "beta": 108.39}, "sites": [["K", "2a", 0, 0, 0], ["K", "4g", 0, 0.3332, 0], ["Ce", "2d", 0, 0.5, 0.5], ["Pr", "4h", 0, 0.1666, 0.5], ["Se", "4i", 0.239, 0, 0.7153], ["Se", "8j", 0.2382, 0.3336, 0.7153]], "relaxed_in": "r²SCAN+rVV10", "starting_structure": "a calculated one from the Alexandria database"}, "values": {"sites": {"K1": {"Vzz_1e21_V_per_m2": -0.98, "asymmetry": 0.05, "Vzz_axis": "at 49° to its shortest bond (to Se)", "isotope": "39K", "quadrupole_coupling_size_MHz": 1.43, "highest_NQR_line_MHz": 0.715}, "K2": {"Vzz_1e21_V_per_m2": -0.98, "asymmetry": 0.03, "Vzz_axis": "at 49° to its shortest bond (to Se)", "isotope": "39K", "quadrupole_coupling_size_MHz": 1.43, "highest_NQR_line_MHz": 0.715}, "Ce": {"Vzz_1e21_V_per_m2": null}, "Pr": {"Vzz_1e21_V_per_m2": null}, "Se1": {"Vzz_1e21_V_per_m2": -0.84, "asymmetry": 0.04}, "Se2": {"Vzz_1e21_V_per_m2": -0.84, "asymmetry": 0.03}}}, "ground_state": {"method": "r²SCAN+rVV10", "program": "our DFT code", "energy_above_hull_meV_per_atom": 0, "magnetic_order_without_the_4f_moments_of_Pr": "ferromagnetic", "kind_of_order_is_decided_in_this_method": false}, "notes_on_the_results": {"notes": ["In 10²¹ V/m², Vzz comes out as +2.49 (asymmetry 0.00) at Ce. That isn't given as a value, since the f shell may be partly filled, and this calculation can't be relied on for which of its orbitals are filled.", "In 10²¹ V/m², Vzz comes out as +2.91 (asymmetry 0.00) at Pr. That isn't given as a value, since the 4f electrons are frozen as a round shell, which leaves out their own gradient.", "The remaining notes are on the crystal's structure and ground state.", "The magnetic order is undecided, since the lowest states are too close to rank with confidence. The spins lie 7.5 Å or more apart and hardly couple, so they would be paramagnetic at all but the lowest temperatures.", "Beside the open 4f shell of trivalent Ce, the gap in r²SCAN+rVV10 usually opens at the 4f levels, and one of this size was typically a third of HSE06's in our tests."]}, "run_times": {"this_property": ["Our DFT code, r²SCAN+rVV10 single point with electric field gradients (12 atoms, 108 k-points, spin-polarised): 51 s on 16 vCPUs (Intel Xeon)."]}}